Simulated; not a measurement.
{"material": "amorphous Al₆₈La₃₂ oxide", "nominal_atomic_percent": {"Al": 27.2, "La": 12.8, "O": 60.0}, "how_its_cells_were_made": "The learned potential PET-MAD-S 1.6 cooled 6 melts of about 100 atoms (starting temperature 3400 to 3700 K) at 74 to 81 K/ps, with its pressure corrected to DFT's, to 45% of their starting temperature, and then to 300 K in a few ps. VASP, in r²SCAN+rVV10 without spin, then relaxed each glass's atoms and volume at 0 K. Springs kept the hot anions from pairing. So fast a quench leaves more disorder than a real glass has, and the composition may really crystallise or unmix.", "cell": "Number 2 of 6. One cell's values scatter about the glass's.", "atoms_in_the_cell": {"Al": 27, "La": 13, "O": 60}, "structure": {"method": "A learned potential's quench, last relaxed in r²SCAN+rVV10 by our DFT code.", "cubic_cell_side_angstrom": 10.892, "positions_angstrom": {"Al": [[1.17, 1.23, 3.92], [9.12, 1.69, 3.35], [5.85, 0.95, 4.21], [0.39, 9.64, 3.0], [3.63, 3.23, 3.97], [9.34, 8.95, 9.69], [9.78, 0.51, 0.73], [2.88, 5.44, 6.05], [7.55, 7.51, 8.13], [2.99, 9.96, 8.73], [4.56, 4.44, 8.17], [9.47, 5.49, 9.61], [9.08, 3.38, 0.79], [10.01, 10.24, 5.57], [8.27, 8.54, 3.86], [7.48, 4.57, 8.1], [0.26, 6.48, 0.53], [5.92, 9.91, 10.1], [6.96, 3.89, 2.7], [7.04, 1.47, 0.98], [0.99, 0.94, 7.14], [6.94, 9.87, 6.46], [8.74, 5.8, 5.43], [7.39, 3.24, 5.37], [5.48, 9.26, 2.4], [10.89, 7.08, 3.74], [0.99, 9.4, 10.88]], "La": [[3.41, 7.39, 10.2], [0.3, 3.66, 5.91], [3.56, 0.75, 1.21], [0.52, 7.56, 7.52], [8.82, 1.6, 8.53], [4.98, 1.31, 7.37], [7.27, 7.15, 0.75], [5.69, 6.66, 5.2], [3.0, 6.59, 2.62], [2.86, 9.3, 5.15], [4.88, 4.21, 0.42], [1.15, 3.67, 1.87], [1.69, 3.94, 9.33]], "O": [[7.64, 5.92, 6.85], [2.43, 4.25, 4.84], [8.34, 9.6, 5.31], [9.57, 7.65, 0.12], [7.18, 0.2, 7.68], [10.78, 2.47, 3.62], [1.57, 5.26, 7.18], [0.15, 10.28, 1.29], [0.21, 6.15, 9.47], [2.53, 2.14, 3.07], [7.15, 8.8, 2.59], [5.16, 9.09, 0.65], [6.56, 4.4, 4.33], [3.64, 5.34, 9.33], [10.46, 2.18, 0.62], [0.21, 9.23, 9.37], [4.71, 6.46, 0.89], [0.55, 9.27, 5.81], [2.68, 8.35, 8.1], [3.97, 4.44, 2.73], [7.05, 3.04, 7.06], [2.51, 10.18, 10.44], [0.28, 5.98, 2.42], [1.48, 7.88, 0.68], [6.02, 2.51, 2.02], [1.4, 8.16, 3.54], [6.03, 4.29, 9.05], [8.62, 3.26, 2.5], [6.44, 8.24, 6.92], [4.79, 2.21, 4.86], [7.18, 8.69, 9.66], [3.14, 6.96, 5.26], [8.46, 0.74, 1.91], [9.89, 8.47, 3.25], [10.43, 6.34, 5.29], [3.65, 2.96, 8.12], [1.85, 5.38, 0.5], [9.84, 4.88, 0.35], [9.16, 4.12, 8.52], [4.54, 5.18, 6.61], [10.15, 0.46, 6.89], [10.3, 0.11, 3.95], [2.51, 0.17, 7.5], [0.5, 2.38, 8.03], [5.62, 10.61, 5.5], [2.87, 2.7, 0.31], [7.57, 1.68, 4.44], [7.9, 2.53, 10.73], [7.92, 6.89, 4.34], [1.89, 10.6, 3.31], [6.97, 5.02, 1.39], [5.95, 0.62, 10.84], [9.08, 10.69, 10.2], [9.14, 8.22, 8.03], [4.54, 8.25, 3.47], [5.25, 0.06, 2.82], [7.83, 6.15, 9.33], [1.46, 1.54, 5.58], [8.96, 4.05, 5.36], [4.72, 10.15, 8.83]]}}, "density": {"method": "The volume that VASP's r²SCAN+rVV10 gave after the learned potential's quench.", "known_error": "It was 4% from the measured density (root mean square) in 45 oxide glasses and dense films.", "g_per_cm3": 4.49}, "thermal_conductivity": {"method": "Calculated by the harmonic theory of Allen and Feldman, in r²SCAN+rVV10 without spin, by our plane-wave PAW DFT code. That relaxed the cell's atoms again at its volume, to 0.003 eV/Å, and found its force constants by perturbation theory, at 500 eV and Γ. They were interpolated to 4×4×4 wavevectors, with the long-ranged forces of the Born charges. A mode's diffusivity sums its couplings to the others by the heat flux, and we gave that sum's delta function a Gaussian's standard deviation of 1.2 meV, which is four spacings of the lower half of the modes. The modes have Bose–Einstein statistics, and the structure is frozen at every temperature. Anharmonicity, the long free paths of sound waves, any electrons' heat and a film's interfaces are left out.", "known_error": "It usually reads low, and it failed its check on films. For about 55 bulk oxide glasses at room temperature, it gave a median 0.8 of the measured value, and 0.65 to 1.1 for eight in ten. About a quarter of those were measured as diffusivities, which we multiplied by our own heat capacities. For 19 oxide and nitride films the median was 0.8 too, but that range was 0.5 to 1.6, and it predicted the changes between one laboratory's films no better than assuming none. In–Zn and In–Ga–Zn oxides read 0.45 to 0.75, and no oxide of Hf or Zr could be checked. Other temperatures are nearly unchecked, and the cold values can be much lower still, as Si₃N₄'s was at 100 K.", "at_300_k_w_per_m_k": 0.889, "along_x_y_and_z_at_300_k_w_per_m_k": [0.83, 0.946, 0.892], "by_temperature_w_per_m_k": {"100 K": 0.406, "150 K": 0.588, "200 K": 0.722, "250 K": 0.819, "300 K": 0.889, "400 K": 0.979, "500 K": 1.03, "600 K": 1.06}}, "dielectric_response": {"method": "Perturbation theory in r²SCAN+rVV10 by our DFT code, on a shifted 2×2×2 mesh, with the ions' part from the harmonic modes at Γ. One soft mode can dominate that part in a cell.", "known_error": "These weren't themselves checked against measurements. In 356 oxide cells both constants were a median 2% above those of a method in VASP, whose static constant erred by about 25% against measured oxides. That one was 1.6 to 1.8 times too high for five of nine films with much La or Zr, and only 0.4 to 0.6 of the four highest measured constants, those of Nb₂O₅, SrTa₂O₆, LaLuO₃ and a bismuth borate.", "electronic_dielectric_constant": 3.35, "static_dielectric_constant": 15.3, "mean_born_charges_e": {"Al": 2.73, "La": 3.95, "O": -2.08}}, "run_times": ["r²SCAN+rVV10 relaxation, perturbation theory with a field and Allen–Feldman sums in our DFT code (100 atoms): 430 s on 16 vCPUs (AMD EPYC)."]}